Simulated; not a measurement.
{"material": "amorphous SiO₂/largely crystalline HfO₂ with an oxide layer of 50% Ta and 50% Zr, at 10.9×10¹⁴ cations/cm²", "family": "thinner and thicker dipole layers between amorphous silica and largely crystalline hafnia", "design": {"dopant": "Ta", "codopant": "Zr", "share": 50, "cations": 12}, "added_cations_1e14_per_cm2": {"Ta": 5.44, "Zr": 5.44}, "method": "Learned potentials made this structure. NEP89 quenched the two films, and PET-MAD relaxed them, and then, with every mass set to 25 u, melted the middle of the stack at 5000 K, held it at 3200 K for 4.5 ps, cooled it to 1400 K in 9 ps and then to 100 K, and relaxed it. r²SCAN at 500 eV (PAW, Γ point, dipole correction) then relaxed it for up to 12 steps, towards 0.12 eV/Å. Atoms tagged 0 stayed where the potentials put them, and those tagged 2 moved as one body. The undoped stacks' and crystalline oxides' values were calculated beforehand in the DFT code, with the same PAW files. A threshold shift is the vacuum step of a blank, which is the same stack with a layer of HfO₂, less this stack's. The blank's layer has as many cations as this one. What HSE06 adds to the blank is taken from a blank with eight. No cell was tested for whether bonds still join the silica to the hafnia.", "check_against_measurements": "At this dose the method failed its check. With La, Al and Y, mean shifts from the blank were 0.37 V off, where predicting no shift gives 0.29, though the three came out in the measured order. From the stack with no layer, which wasn't the check's zero, they were 0.20 V off. The measured values were interpolated or scaled from other doses, and the other elements and quantities are unchecked at this one. Measured with Ta alone, in other stacks: about +0.1 V from a cap of unknown dose (Sato et al., VLSI Symposium 2008). No measured shift was compared for Zr.", "limits": "There is no silicon channel, gate metal or fixed charge, and the layer was put at the interface by hand. The potentials have no explicit long-range electrostatics. PET-MAD's energies favour large dipoles more than r²SCAN's do, so it probably exaggerates differences between layers. The slab's free faces can set its gap. The melt's height is fixed by an assumed volume for each oxide, which the added thickness mostly repeats.", "note": "This is one small glass. Its step scatters from glass to glass by 0.6 to 1.2 V, depending on the layer, so only the mean of many is a prediction. A state's shares are as the DFT code divides it among the atoms, and another division would give other shares.", "zero_of_the_shifts": "The blank only adds HfO₂ to HfO₂, which should shift nothing, yet its vacuum step lies 0.41 ± 0.05 V from that of the stack with no layer, for an unknown cause. So the zero of these shifts is unsure by about that much, and those from the blank were mostly more negative than the measured ones. This layer's mean shift is negative from the blank and positive from the stack with no layer, so the calculation doesn't show which way it moves a threshold.", "threshold_shift_of_all_cells_V": {"mean": -0.177, "standard_error": 0.065, "cells": 128, "mean_from_the_stack_with_no_layer": 0.232}, "r2SCAN": {"vacuum_step_hafnia_less_silica_eV": -1.115, "slab_gap_eV": 3.821, "highest_filled_state_shares": {"Si": 0.0, "O": 0.96, "Hf": 0.03, "Ta": 0.01, "Zr": 0.0}, "lowest_empty_state_shares": {"Si": 0.0, "O": 0.37, "Hf": 0.1, "Ta": 0.5, "Zr": 0.03}, "threshold_shift_V": -0.608, "largest_force_left_eV_per_angstrom": 0.054, "dopants": {"Ta": {"effective_coordination_number": 5.31, "oxygen_bond_angstrom": 1.964, "share_of_its_oxygens_on_Si": 0.07, "share_of_its_oxygens_on_Hf": 0.67}, "Zr": {"effective_coordination_number": 4.54, "oxygen_bond_angstrom": 2.034, "share_of_its_oxygens_on_Si": 0.41, "share_of_its_oxygens_on_Hf": 0.37}}, "Si_O_Si_bridges": 41, "oxygens_on_one_Si": 14, "O_O_bonds": 0}, "structure_from_the_learned_potentials": {"cell_angstrom": [10.5, 10.5, 31.0], "elements": "Si Si O O Si O O Si O Si Si Si O O O O Si Si O O O O Si O O O O O Si O Si O O O O O Si O Si O Si O O O O O O O O O Si O Si Si Si Si O Si O O O O O Si Si O O O O O O Si O O O O O O Hf O O O O O Hf O O Hf O Hf O O Hf O O O Hf Hf O Hf Hf O O Hf O O O O Hf Hf O Hf Hf Hf O O O O Hf O O O O O O O Hf O Hf Hf O O Hf O O O O Hf Hf Hf O Hf O O Ta O O O Ta O O O O O Ta O O O Zr Ta O O O O O Zr Ta O Ta O Zr Zr Zr O O O O O O O O O Zr", "tags": "100111101110010111010010101001011010100111000111111010001110000100111010112212212112222221111121121222211212222121211112221111112122212121211122111111111111111111111111111111111111111", "positions_angstrom": [[8.875, 5.684, 14.16], [10.06, 7.42, 6.36], [2.42, 7.739, 7.498], [3.509, 8.137, 9.856], [8.142, 2.552, 11.491], [0.543, 3.454, 9.435], [5.777, 5.589, 10.129], [6.4, 3.985, 6.906], [5.787, 10.284, 10.748], [2.146, 1.587, 12.134], [7.621, 2.769, 14.559], [7.18, 6.887, 6.054], [9.618, 8.591, 7.412], [3.405, 1.495, 13.164], [2.889, 2.609, 8.422], [0.7, 9.717, 10.124], [0.486, 3.801, 10.983], [7.203, 4.888, 9.675], [6.654, 5.325, 5.964], [1.737, 7.856, 12.051], [2.307, 5.9, 5.703], [6.117, 7.909, 5.323], [4.638, 5.02, 11.155], [0.992, 3.598, 6.896], [3.94, 3.982, 10.141], [8.722, 7.001, 5.494], [9.22, 8.096, 11.484], [6.251, 1.048, 8.47], [8.091, 9.01, 7.776], [4.865, 4.45, 12.639], [3.432, 8.661, 8.348], [2.38, 1.062, 10.607], [0.485, 5.374, 16.419], [0.709, 1.144, 8.344], [0.76, 5.349, 11.203], [4.889, 4.062, 7.476], [8.0, 7.068, 11.524], [2.571, 5.163, 8.177], [4.986, 8.916, 5.948], [9.633, 3.15, 11.56], [1.653, 0.246, 9.355], [7.717, 2.246, 13.005], [0.806, 8.001, 5.456], [0.138, 6.085, 7.121], [6.625, 2.439, 6.325], [2.985, 6.767, 14.129], [8.014, 1.197, 10.604], [8.254, 4.274, 14.612], [7.239, 3.622, 10.686], [8.185, 6.079, 10.207], [5.753, 9.262, 12.012], [2.778, 10.134, 8.341], [3.225, 7.794, 11.387], [1.266, 2.675, 8.231], [3.678, 4.028, 8.542], [6.469, 0.862, 6.845], [3.529, 6.199, 11.51], [10.269, 6.848, 16.379], [5.017, 5.527, 15.79], [7.447, 4.266, 8.105], [7.717, 10.283, 6.789], [4.834, 8.659, 7.554], [3.55, 8.438, 5.261], [6.95, 0.308, 9.758], [1.484, 5.181, 6.951], [7.299, 7.582, 7.539], [1.678, 3.176, 11.983], [7.811, 9.521, 9.268], [4.175, 8.787, 12.253], [5.354, 0.035, 5.92], [6.62, 7.949, 11.639], [2.321, 7.546, 5.884], [8.354, 0.739, 18.75], [1.778, 4.086, 18.317], [3.674, 4.316, 25.688], [6.119, 7.81, 25.735], [10.398, 0.897, 21.441], [6.439, 6.058, 23.923], [7.556, 0.81, 24.203], [2.355, 4.537, 22.006], [3.718, 6.055, 23.727], [4.864, 4.086, 21.818], [10.38, 7.947, 21.861], [8.972, 9.558, 23.726], [7.556, 4.31, 24.209], [8.926, 7.811, 25.684], [3.672, 0.811, 25.678], [2.307, 7.808, 24.205], [6.114, 0.806, 25.728], [4.013, 5.928, 21.566], [7.854, 0.69, 21.925], [5.139, 0.957, 21.971], [1.374, 7.816, 20.493], [7.901, 6.078, 20.067], [8.92, 0.812, 25.68], [5.07, 7.655, 21.796], [4.043, 9.552, 21.655], [10.22, 6.058, 25.312], [8.143, 8.95, 19.917], [2.307, 4.31, 24.209], [4.972, 9.556, 25.307], [6.438, 2.56, 23.921], [1.192, 9.559, 23.925], [4.347, 2.025, 17.865], [8.416, 1.826, 15.596], [6.118, 4.305, 25.739], [2.58, 7.783, 22.096], [8.966, 2.564, 23.727], [4.969, 6.057, 25.315], [2.304, 0.81, 24.207], [3.717, 2.566, 23.728], [9.117, 6.147, 21.634], [7.559, 7.808, 24.208], [6.51, 0.933, 20.194], [1.188, 6.058, 23.918], [2.629, 0.746, 21.994], [6.891, 5.969, 17.615], [7.791, 7.735, 22.072], [9.0, 2.527, 21.623], [8.924, 4.316, 25.685], [3.72, 9.556, 23.722], [1.187, 2.559, 23.918], [5.654, 9.591, 20.408], [4.695, 0.743, 16.152], [5.318, 5.946, 19.845], [5.85, 0.679, 18.263], [9.103, 9.313, 18.135], [4.602, 8.743, 15.553], [10.219, 9.558, 25.314], [6.467, 7.68, 20.308], [0.869, 7.806, 25.735], [0.863, 0.81, 25.736], [4.969, 2.559, 25.314], [8.187, 4.375, 22.19], [0.867, 4.306, 25.735], [10.369, 3.701, 20.814], [3.676, 7.809, 25.677], [9.286, 9.627, 21.503], [10.218, 2.559, 25.312], [9.344, 1.896, 17.461], [4.839, 2.178, 19.911], [5.739, 9.52, 17.124], [6.443, 9.557, 23.915], [8.966, 6.06, 23.726], [3.955, 2.449, 21.627], [0.945, 0.684, 12.793], [2.379, 9.806, 14.926], [8.007, 6.196, 12.894], [1.514, 0.756, 19.968], [3.463, 3.165, 16.361], [2.327, 2.615, 20.467], [3.261, 6.868, 17.113], [0.22, 9.503, 19.764], [10.18, 10.439, 16.797], [1.47, 4.473, 20.196], [9.989, 9.44, 13.898], [0.926, 7.854, 15.768], [8.961, 6.714, 15.414], [1.697, 5.558, 12.972], [5.081, 5.989, 17.701], [7.466, 2.769, 20.306], [8.631, 3.66, 17.968], [10.438, 5.581, 13.718], [5.409, 7.962, 18.321], [5.281, 4.027, 18.135], [4.286, 0.088, 14.373], [2.853, 7.841, 15.582], [0.234, 6.049, 20.295], [1.631, 3.861, 16.384], [2.816, 0.989, 18.51], [4.504, 4.092, 14.632], [0.204, 9.209, 11.986], [7.217, 4.443, 19.045], [7.583, 9.186, 16.877], [2.311, 4.295, 14.532], [5.97, 10.07, 13.386], [6.021, 2.842, 14.861], [0.351, 1.661, 18.877], [0.608, 2.362, 16.064], [2.666, 9.464, 20.155], [9.899, 7.49, 17.796], [2.659, 6.133, 20.024], [0.484, 0.103, 14.981]]}, "structure_after_r2SCAN": {"cell_angstrom": [10.5, 10.5, 31.0], "elements": "Si Si O O Si O O Si O Si Si Si O O O O Si Si O O O O Si O O O O O Si O Si O O O O O Si O Si O Si O O O O O O O O O Si O Si Si Si Si O Si O O O O O Si Si O O O O O O Si O O O O O O Hf O O O O O Hf O O Hf O Hf O O Hf O O O Hf Hf O Hf Hf O O Hf O O O O Hf Hf O Hf Hf Hf O O O O Hf O O O O O O O Hf O Hf Hf O O Hf O O O O Hf Hf Hf O Hf O O Ta O O O Ta O O O O O Ta O O O Zr Ta O O O O O Zr Ta O Ta O Zr Zr Zr O O O O O O O O O Zr", "tags": "100111101110010111010010101001011010100111000111111010001110000100111010112212212112222221111121121222211212222121211112221111112122212121211122111111111111111111111111111111111111111", "positions_angstrom": [[9.024, 5.514, 14.083], [10.06, 7.42, 6.36], [2.42, 7.739, 7.498], [3.568, 8.122, 9.843], [8.212, 2.52, 11.432], [0.523, 3.448, 9.416], [5.838, 5.571, 10.076], [6.4, 3.985, 6.906], [5.878, 10.25, 10.752], [2.222, 1.557, 12.09], [7.831, 2.572, 14.478], [7.18, 6.887, 6.054], [9.618, 8.591, 7.412], [3.513, 1.448, 13.081], [2.889, 2.609, 8.422], [0.713, 9.696, 10.09], [0.532, 3.801, 10.96], [7.256, 4.851, 9.662], [6.654, 5.325, 5.964], [1.84, 7.835, 12.016], [2.307, 5.9, 5.703], [6.117, 7.909, 5.323], [4.733, 4.985, 11.115], [0.992, 3.598, 6.896], [3.972, 3.975, 10.125], [8.722, 7.001, 5.494], [9.312, 8.0, 11.437], [6.251, 1.048, 8.47], [8.091, 9.01, 7.776], [5.004, 4.345, 12.555], [3.432, 8.661, 8.348], [2.426, 1.041, 10.563], [0.648, 5.151, 16.31], [0.709, 1.144, 8.344], [0.885, 5.336, 11.142], [4.889, 4.062, 7.476], [8.102, 6.972, 11.504], [2.571, 5.163, 8.177], [4.986, 8.916, 5.948], [9.676, 3.175, 11.554], [1.652, 0.24, 9.341], [7.799, 2.087, 12.911], [0.806, 8.001, 5.456], [0.138, 6.085, 7.121], [6.625, 2.439, 6.325], [3.092, 6.666, 14.036], [8.111, 1.207, 10.486], [8.475, 4.068, 14.499], [7.268, 3.592, 10.678], [8.275, 6.004, 10.177], [5.892, 9.181, 11.975], [2.778, 10.134, 8.341], [3.32, 7.763, 11.374], [1.266, 2.675, 8.231], [3.678, 4.028, 8.542], [6.469, 0.862, 6.845], [3.658, 6.176, 11.498], [10.432, 6.619, 16.289], [5.11, 5.323, 15.62], [7.447, 4.266, 8.105], [7.717, 10.283, 6.789], [4.834, 8.659, 7.554], [3.55, 8.438, 5.261], [6.995, 0.308, 9.734], [1.484, 5.181, 6.951], [7.299, 7.582, 7.539], [1.732, 3.142, 11.936], [7.836, 9.504, 9.265], [4.296, 8.748, 12.228], [5.354, 0.035, 5.92], [6.715, 7.847, 11.599], [2.321, 7.546, 5.884], [8.572, 0.522, 18.614], [2.042, 3.832, 18.131], [3.936, 4.057, 25.443], [6.382, 7.551, 25.49], [10.641, 0.659, 21.237], [6.701, 5.799, 23.678], [7.818, 0.551, 23.958], [2.621, 4.287, 21.782], [3.98, 5.796, 23.482], [5.123, 3.846, 21.567], [10.617, 7.698, 21.606], [9.235, 9.299, 23.482], [7.819, 4.05, 23.964], [9.189, 7.551, 25.439], [3.935, 0.552, 25.434], [2.57, 7.548, 23.96], [6.377, 0.546, 25.483], [4.265, 5.692, 21.337], [8.095, 0.441, 21.696], [5.375, 0.703, 21.756], [1.604, 7.565, 20.246], [8.145, 5.849, 19.814], [9.183, 0.553, 25.435], [5.32, 7.421, 21.588], [4.28, 9.305, 21.412], [10.483, 5.799, 25.067], [8.36, 8.744, 19.728], [2.57, 4.05, 23.964], [5.235, 9.297, 25.062], [6.7, 2.301, 23.676], [1.455, 9.3, 23.68], [4.554, 1.794, 17.664], [8.698, 1.586, 15.415], [6.38, 4.046, 25.494], [2.824, 7.524, 21.841], [9.229, 2.304, 23.482], [5.232, 5.798, 25.07], [2.567, 0.551, 23.963], [3.98, 2.307, 23.484], [9.357, 5.883, 21.382], [7.821, 7.549, 23.964], [6.763, 0.681, 19.953], [1.451, 5.798, 23.673], [2.867, 0.478, 21.74], [7.059, 5.721, 17.38], [8.036, 7.464, 21.837], [9.225, 2.288, 21.383], [9.187, 4.057, 25.44], [3.983, 9.297, 23.478], [1.45, 2.3, 23.673], [5.87, 9.349, 20.162], [4.868, 0.558, 15.962], [5.573, 5.726, 19.641], [6.084, 0.444, 18.019], [9.306, 9.08, 17.954], [4.722, 8.58, 15.371], [10.482, 9.298, 25.069], [6.712, 7.457, 20.112], [1.132, 7.547, 25.49], [1.126, 0.551, 25.492], [5.232, 2.299, 25.069], [8.402, 4.129, 21.94], [1.13, 4.047, 25.49], [10.616, 3.468, 20.645], [3.939, 7.55, 25.432], [9.544, 9.399, 21.291], [10.481, 2.3, 25.067], [9.563, 1.695, 17.347], [5.082, 1.913, 19.68], [5.957, 9.298, 16.886], [6.706, 9.298, 23.67], [9.229, 5.801, 23.482], [4.215, 2.205, 21.396], [1.036, 0.644, 12.744], [2.464, 9.685, 14.829], [8.125, 6.067, 12.85], [1.753, 0.5, 19.765], [3.63, 2.898, 16.153], [2.575, 2.363, 20.27], [3.411, 6.721, 16.987], [0.459, 9.293, 19.547], [10.387, 10.255, 16.7], [1.722, 4.223, 20.0], [10.057, 9.375, 13.819], [1.033, 7.662, 15.661], [9.101, 6.51, 15.357], [1.851, 5.448, 12.912], [5.255, 5.79, 17.507], [7.664, 2.535, 20.093], [8.784, 3.441, 17.776], [10.583, 5.438, 13.633], [5.638, 7.743, 18.085], [5.421, 3.82, 17.96], [4.37, -0.074, 14.225], [2.952, 7.725, 15.493], [0.49, 5.791, 20.081], [1.82, 3.658, 16.215], [3.025, 0.744, 18.294], [4.681, 3.83, 14.51], [0.273, 9.131, 11.947], [7.362, 4.219, 18.854], [7.809, 8.979, 16.673], [2.49, 4.148, 14.402], [6.135, 9.97, 13.348], [6.256, 2.677, 14.872], [0.57, 1.47, 18.718], [0.788, 2.166, 15.89], [2.903, 9.207, 19.908], [10.094, 7.243, 17.724], [2.912, 5.872, 19.791], [0.584, 0.056, 14.873]]}, "run_times": ["melt and quench of 2 cells with the learned potential PET-MAD, 64 runs (183 atoms): 2,191 to 5,471 s each on 4 vCPUs (AMD EPYC, Intel Xeon).", "r²SCAN relaxation, 128 runs (183 atoms): 156 to 1,100 s each on 16 vCPUs (AMD EPYC, Intel Xeon).", "HSE06 single point, 4 runs (183 atoms): 549 to 808 s each on 16 vCPUs (AMD EPYC)."]}